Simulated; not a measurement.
{"formula": "GdSbSe", "space_group": "P4/nmm", "property": "Bader charges", "method": {"name": "r²SCAN+rVV10, with Bader's analysis of the density", "program": "our DFT code", "known_error": "In our tests on over 100 crystals, our DFT code's and VASP's mean charges of an element differed by 0.01 e in the median, and by about 0.3 e at most, in perchlorates, where our DFT code's match a calculation with all the electrons."}, "notes": ["A Bader charge is not an oxidation state: in a salt it's usually smaller, and in an alloy it also counts how the atoms share the space.", "Our own script averages the atoms' charges, and gives any maximum of the density on a bond between two like atoms of a non-metal or metalloid to those atoms.", "Electrons between the atoms, as in an electride, count as an atom's unless the density has a maximum there.", "The values leave out spin–orbit coupling."], "caution": "The crystal's structure or ground state is in some doubt; see the notes after the results.", "structure": {"origin_choice": 2, "cell": {"a": 4.146, "c": 8.9}, "sites": [["Gd", "2c", 0.25, 0.25, 0.2966], ["Sb", "2a", 0.75, 0.25, 0], ["Se", "2c", 0.25, 0.25, 0.6268]], "relaxed_in": "r²SCAN+rVV10", "starting_structure": "a calculated one from the Alexandria database"}, "values": {"mean_charges_e": {"Gd": 1.76, "Sb": -0.49, "Se": -1.27}, "mean_basin_volumes_Å3": {"Gd": 17.7, "Sb": 28.4, "Se": 30.3}}, "ground_state": {"method": "r²SCAN+rVV10", "program": "our DFT code", "energy_above_hull_meV_per_atom": 0, "magnetic_order": "antiferromagnetic"}, "notes_on_the_results": {"notes": ["The remaining notes are on the crystal's structure and ground state.", "r²SCAN+rVV10 can choose the wrong magnetic order in a metal."]}, "run_times": {"this_property": ["Our DFT code, r²SCAN+rVV10 single point with Bader charges (12 atoms, 192 k-points, spin-polarised): 70 s on 16 vCPUs (Intel Xeon)."]}}